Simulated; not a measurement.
{"formula": "BiS2", "space_group": "C2/m", "property": "electronic permittivity and Born charges", "method": {"name": "HSE06 perturbation theory, with the ions held, on the structure from r²SCAN+rVV10", "program": "dft", "known_error": "In our tests of HSE06 on 19 crystals without moments, the electronic permittivity was typically 2% from the measured one, and at worst 35% too low."}, "notes": ["The structure's stability wasn't tested in HSE06.", "The values leave out spin–orbit coupling.", "The remaining notes are on the crystal's structure and ground state.", "Without spin–orbit coupling, the gap in r²SCAN+rVV10 of a compound of Pb, Bi or Po can be far wider than the real one, as it is in PbTe and Bi₂Te₃.", "With spin–orbit coupling a gap in r²SCAN+rVV10 is usually too narrow, so it needn't be nearer the real one than the gap without."], "caution": "Some of these results are doubtful; see the notes after them.", "structure": {"cell": {"a": 15.835, "b": 4.021, "c": 11.404, "beta": 127.47}, "sites": [["Bi", "4i", 0.1053, 0, 0.3844], ["Bi", "4i", 0.203, 0, 0.1047], ["S", "4i", 0.1565, 0, 0.841], ["S", "4i", 0.2866, 0, 0.6509], ["S", "4i", 0.4229, 0, 0.4653], ["S", "4i", 0.4642, 0, 0.052]], "relaxed_in": "r²SCAN+rVV10", "starting_structure": "a calculated one from the Materials Project"}, "values": {"electronic_permittivity": null, "refractive_index": null, "principal_refractive_indices": null, "birefringence": null, "reflectance_below_the_gap": null, "electronic_polarisability_Å3_per_formula_unit": null, "electronic_permittivity_tensor": null, "born_charges_e": null}, "ground_state": {"method": "r²SCAN+rVV10", "program": "dft", "energy_above_hull_meV_per_atom": 11, "magnetic_order": "none"}, "notes_on_the_results": {"notes": ["The numbers that follow are only as calculated, and are too unsure to count as results. The response to a field didn't converge with the k-points of our usual mesh, and a run on a finer one gave no result.", "Electronic permittivity ε∞, with the ions held: 11.35 along b, and from 8.38 to 11.37 in the plane of a and c, with a mean of 10.37. Well below the gap and above the vibrations, the mean gives a refractive index of 3.220, and the birefringence is 0.478. Light that passes straight through the layers has indices of 3.369 and 3.372, which differ by 0.003.", "Born charges in e, as means over directions: Bi1 +5.27 (principal values +3.65, +5.63 and +6.52), Bi2 +5.25 (principal values +4.04, +4.99 and +6.71), S1 −3.12 (principal values −3.55, −3.51 and −2.31), S2 −3.38 (principal values −4.13, −3.35 and −2.64), S3 −1.89 (principal values −2.68, −2.24 and −0.76), S4 −2.12 (principal values −2.87, −2.77 and −0.73).", "Where the gap without exact exchange is narrow or closed, as it is here, HSE06's electronic permittivity can be far off."]}, "run_times": {"this_property": ["HSE06 single point (12 atoms, 24 k-points): 90 s on 16 vCPUs (Intel Xeon).", "HSE06 DFPT permittivity and Born charges with their ground state (12 atoms, 24 k-points): 21 min on 16 vCPUs (Intel Xeon).", "r²SCAN DFPT permittivity and Born charges with their ground state, 2 runs (12 atoms): 61 s (24 k-points) and 4.3 min (60 k-points, 120-point k-mesh for the field's response in a reduced basis) on 16 vCPUs.", "HSE06 DFPT permittivity and Born charges with their ground state, unfinished (12 atoms, 81 k-points): 5.0 h on 16 vCPUs (Intel Xeon).", "Together these used 88 vCPU-hours."]}}